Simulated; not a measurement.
{"series": "Substitutes for Ga, and its vacancy, at the perfect 60° dislocation (As core) in GaAs", "what_changes": "the defect", "about": "These values are gathered from the members' own records, and the series may have further members that aren't given here. A pair of members is compared in the methods that have both. The methods disagree on it if two put it in opposite orders, each by more than any stated margin, and it's otherwise too close to tell if one is within that margin. Signs are counted likewise. A percentage is null where the mean size is within the margin. Agreement between methods doesn't show that they're right.", "quantities": [{"quantity": "the binding energy at the best place found, with the Fermi level at mid-gap unless a note says otherwise, in eV (positive for attraction)", "methods_and_checks": ["Plane-wave PAW DFT, on periodic arrays of dislocations 1 to 4 nm apart. r²SCAN relaxed the structures, and the other methods are single points. This kind of calculation missed its small check against measurements. In Si, r²SCAN binds neutral O 44% and neutral B 90% more strongly than measured, and neutral Au 53% more weakly, though measurements average over sites. A weaker check of sites, mostly against images of nitride alloys, passed with 9 of 10: in eight cases in GaN, AlN and diamond (four from one experiment) r²SCAN puts the solute on the observed side of the core, as its size alone would, and in GaN it picks the dislocation that gathers more Al, but not the one that gathers more Mg. Binding energies in other hosts, and the charge levels, are unchecked."], "members": [{"member": "vacancy", "note": "Its charge is +1 at the core and −2 in the perfect crystal. Its record lists doubts.", "r²SCAN": 1.84, "HSE06": 2.14, "dielectric-dependent r²SCAN hybrid": 1.95}, {"member": "Be", "note": "Its charge is −1 at the core and −1 in the perfect crystal. Its record lists doubts.", "r²SCAN": 0.06, "HSE06": 0.06, "dielectric-dependent r²SCAN hybrid": 0.06}, {"member": "B", "r²SCAN": 0.62, "HSE06": 0.64, "dielectric-dependent r²SCAN hybrid": 0.65}, {"member": "C", "note": "Its charge is +1 at the core and +1 in the perfect crystal. The guest has left its site and is bonded to Ga, as when it changes places with a neighbour, both at the core and in the perfect crystal. Its record lists doubts.", "r²SCAN": 1.56, "HSE06": 1.64, "dielectric-dependent r²SCAN hybrid": 1.63}, {"member": "Mg", "note": "Its charge is −1 at the core and −1 in the perfect crystal. Its record lists doubts.", "r²SCAN": 0.72, "HSE06": 0.71, "dielectric-dependent r²SCAN hybrid": 0.75}, {"member": "Al", "r²SCAN": 0.03, "HSE06": 0.02, "dielectric-dependent r²SCAN hybrid": 0.04}, {"member": "Si", "note": "Its charge is +1 at the core and +1 in the perfect crystal. Its record lists doubts.", "r²SCAN": 0.52, "HSE06": 0.55, "dielectric-dependent r²SCAN hybrid": 0.54}, {"member": "P", "note": "Its charge is +2 at the core and +1 in the perfect crystal. The guest has left its site and is bonded to Ga, as when it changes places with a neighbour, both at the core and in the perfect crystal. Its record lists doubts.", "r²SCAN": 1.17, "HSE06": 1.32, "dielectric-dependent r²SCAN hybrid": 1.22}, {"member": "Ti", "r²SCAN": 0.87, "HSE06": 0.86, "dielectric-dependent r²SCAN hybrid": 0.86}, {"member": "Cr", "note": "Its charge is 0 at the core and −1 in the perfect crystal.", "r²SCAN": 1.08, "HSE06": 0.9, "dielectric-dependent r²SCAN hybrid": 0.98}, {"member": "Mn", "note": "Its charge is −1 at the core and −1 in the perfect crystal. Its record lists doubts.", "r²SCAN": 0.55, "HSE06": 0.61, "dielectric-dependent r²SCAN hybrid": 0.61}, {"member": "Fe", "note": "Its charge is −1 at the core and −1 in the perfect crystal. Its record lists doubts.", "r²SCAN": 0.33, "HSE06": 0.42, "dielectric-dependent r²SCAN hybrid": 0.4}, {"member": "Ni", "note": "Its charge is +1 at the core and −1 in the perfect crystal. The main value in HSE06 is for another structure at the core, which was relaxed with 2 μB, while r²SCAN's has 0. Its record lists other doubts.", "r²SCAN": 0.57, "HSE06": 0.44, "dielectric-dependent r²SCAN hybrid": 0.35}, {"member": "Cu", "note": "Its charge is 0 at the core and −2 in the perfect crystal.", "r²SCAN": 0.71, "HSE06": 0.82, "dielectric-dependent r²SCAN hybrid": 0.74}, {"member": "Zn", "note": "Its charge is −1 at the core and −1 in the perfect crystal. Its record lists doubts.", "r²SCAN": 0.26, "HSE06": 0.3, "dielectric-dependent r²SCAN hybrid": 0.29}, {"member": "Ge", "note": "Its charge is +1 at the core and +1 in the perfect crystal. Its record lists doubts.", "r²SCAN": 0.43, "HSE06": 0.46, "dielectric-dependent r²SCAN hybrid": 0.45}, {"member": "As", "note": "Its charge is +2 at the core and +1 in the perfect crystal. Its record lists doubts.", "r²SCAN": 1.0, "HSE06": 1.14, "dielectric-dependent r²SCAN hybrid": 1.03}, {"member": "Cd", "note": "Its charge is −1 at the core and −1 in the perfect crystal. Its record lists doubts.", "r²SCAN": 0.76, "HSE06": 0.76, "dielectric-dependent r²SCAN hybrid": 0.79}, {"member": "Sn", "note": "Its charge is +1 at the core and +1 in the perfect crystal. Its record lists doubts.", "r²SCAN": 0.29, "HSE06": 0.25, "dielectric-dependent r²SCAN hybrid": 0.28}, {"member": "Au", "note": "Its charge is 0 at the core and −1 in the perfect crystal.", "r²SCAN": 1.1, "HSE06": 1.25, "dielectric-dependent r²SCAN hybrid": 1.16}], "agreement": {"margin": 0.03, "all methods": {"on_each_member's_sign": {"agree": 19, "disagree": 0, "too_close_to_tell": 1}, "on_each_pair's_order": {"agree": 178, "disagree": 5, "too_close_to_tell": 7}}, "HSE06 against r²SCAN": {"on_each_member's_sign": {"agree": 19, "disagree": 0, "too_close_to_tell": 1}, "on_each_pair's_order": {"agree": 178, "disagree": 3, "too_close_to_tell": 9}, "mean_difference": 0.041, "mean_absolute_difference_as_percent_of_the_mean_size": 10.9, "mean_absolute_difference_in_changes_between_members_as_percent_of_their_mean_size": 21.5}, "dielectric-dependent r²SCAN hybrid against r²SCAN": {"on_each_member's_sign": {"agree": 19, "disagree": 0, "too_close_to_tell": 1}, "on_each_pair's_order": {"agree": 180, "disagree": 4, "too_close_to_tell": 6}, "mean_difference": 0.0155, "mean_absolute_difference_as_percent_of_the_mean_size": 6.8, "mean_absolute_difference_in_changes_between_members_as_percent_of_their_mean_size": 12.2}}}]}